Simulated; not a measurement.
{"formula": "K2Al2O(OH)6", "space_group": "Aea2", "property": "orbital make-up of the electronic states", "method": {"name": "r²SCAN, with Löwdin's projections of the states", "program": "our DFT code", "known_error": "In our tests on 61 crystals, our DFT code and VASP agreed within 0.05 eV on a centre and 1 point on a share nine times in ten, but another choice of orbitals often changes a share by 10 to 60% of itself, and typically moves a centre by 0.1 eV, or by 0.3 for an early metal's d and 0.7 for a metal's p."}, "notes": ["Our DFT code projects the states on free atoms' orbitals, made orthogonal by Löwdin's method, and our own script averages over energy, so counts and shares are approximate.", "A shell's centre is the mean energy of the middle 80% of its filled states, over all its element's atoms, and its marks are the means around their 10% and 90% points. Its count includes its share of the bonds, so a formally empty shell has one too.", "What a shell has below the lowest energy that is counted, as in the 2s bands of N, O and F, is left out, so its count can be short.", "Energies are from the valence-band top, and states are counted down to −12 eV, or −17 for K 3p. A shell may have gaps between its marks, so its centre is a mean and needn't be a level. Weight in a distant band can pull a mark far out, and the centre too.", "The shares of the highest filled and the lowest empty state are means over any states that are degenerate with them. Those within 0.3 eV can differ, since a flatter band nearby can outweigh that state.", "The remaining notes are on the crystal's structure and ground state.", "The gap in r²SCAN is typically 20 to 30% too narrow, by our tests."], "caution": "Some of these results are doubtful; see the notes after them.", "values": {"filled_shells": {"K 3p": {"electrons_per_atom": 6.0, "centre_eV": -10.9, "lower_mark_eV": -11.0, "upper_mark_eV": -10.8}, "Al 3p": {"electrons_per_atom": 0.7, "centre_eV": -2.89, "lower_mark_eV": -5.6, "upper_mark_eV": -1.1}, "O 2p": {"electrons_per_atom": 5.2, "centre_eV": -1.98, "lower_mark_eV": -5.5, "upper_mark_eV": -0.3}, "H 1s": {"electrons_per_atom": 0.3, "centre_eV": -5.27, "lower_mark_eV": -6.0, "upper_mark_eV": -3.7}}, "shares_within_0.3_eV_of_the_valence_band_top_percent": {"O 2p": 97, "Al 3p": 1, "the rest": 2}, "shares_within_0.3_eV_of_the_conduction_band_bottom_percent": {"H 1s": 10, "O 2p": 3, "Al 3p": 1, "the rest": 86}, "shares_of_the_highest_filled_state_percent": {"O 2p": 98, "the rest": 2}, "shares_of_the_lowest_empty_state_percent": {"H 1s": 10, "O 2p": 1, "the rest": 89}}, "structure": {"cell": {"a": 10.092, "b": 7.53, "c": 9.983}, "sites": [["K", "8b", 0.1988, 0.03, 0], ["Al", "8b", 0.0063, 0.2099, 0.263], ["O", "4a", 0, 0, 0.195], ["O", "8b", 0.0663, 0.2218, 0.429], ["O", "8b", 0.1207, 0.3338, 0.164], ["O", "8b", 0.147, 0.1769, 0.7569], ["H", "8b", 0.0086, 0.1816, 0.5002], ["H", "8b", 0.1278, 0.4578, 0.1938], ["H", "8b", 0.2257, 0.2407, 0.7262]], "relaxed_in": "r²SCAN", "starting_structure": "a calculated one from the Open Quantum Materials Database"}, "ground_state": {"method": "r²SCAN", "program": "our DFT code", "energy_above_hull_meV_per_atom": 0, "magnetic_order": "none"}, "notes_on_the_results": {"notes": ["The highest energy at which K 3p holds most of the states is −10.75 eV, and the next band begins 4.50 eV above that.", "The rest of the states lies in shells that aren't named, such as most elements' outer s, or in no orbital, as between the atoms. At the conduction-band bottom it is so large that the named shells are a poor description. Most metals' empty p shells aren't projected on, so their neighbours' counts and shares take in part of that weight."]}, "run_times": {"this_property": ["Our DFT code, r²SCAN single point with density of states (34 atoms, 48 k-points, 486-point k-mesh for the density of states): 78 s on 16 vCPUs (Intel Xeon)."]}}